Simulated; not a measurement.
{"formula": "NbNi8", "space_group": "I4/mmm", "property": "magnetocrystalline anisotropy and orbital moments", "method": {"name": "r²SCAN with spin–orbit coupling, in the projected form, by second variation, summed by tetrahedra, without the spins' canting", "program": "dft", "known_error": "On 20 ferromagnetic metals in our tests, given their measured structures and orders, it had the measured easy direction for 16 and the anisotropy constant within a factor of two for 10, but another order can reverse its sign. r²SCAN has no unique form for spins that can tilt. On 60 random magnets with small cells, in the DFT code but with smearing, older PAW data and coarser k-meshes, the spin–orbit part in its multicollinear form, which we trust less, differed from the projected form's by a median of 21%, and had the other sign for 6."}, "notes": ["The anisotropy field is 2K/M, the magnetic hardness is √(K/μ₀M²), and the bound on the energy product is for a coercivity as large as that field.", "The anisotropy is for 0 K, and includes the dipolar energy. We haven't tested the orbital moments against measurements.", "An element's sites are numbered as they come in the structure."], "caution": "The crystal's structure or ground state is in some doubt; see the notes after the results.", "values": {"anisotropy_constant_MJ_per_m3": 0.14, "anisotropy_energy_meV_per_magnetic_atom": 0.011, "easy_axis": "c", "direction_is_clear_of_the_k_point_error": true, "anisotropy_field_T": 1.2, "magnetic_hardness_parameter": 1.4, "bound_on_the_energy_product_kJ_per_m3": 18, "spin_magnetisation_T": 0.3, "orbital_moments_μB": {"spins along c": {"Nb": -0.005, "Ni1": 0.019, "Ni2": 0.026}, "spins along a": {"Nb": -0.005, "Ni1": 0.015, "Ni2": 0.034}}}, "structure": {"cell": {"a": 7.533, "c": 3.542}, "sites": [["Nb", "2a", 0, 0, 0], ["Ni", "8h", 0.3301, 0.3301, 0], ["Ni", "8i", 0.337, 0, 0]], "relaxed_in": "r²SCAN", "starting_structure": "a calculated one from the Alexandria database"}, "ground_state": {"method": "r²SCAN", "program": "dft", "energy_above_hull_meV_per_atom": 29, "magnetic_order": "ferromagnetic"}, "notes_on_the_results": {"notes": ["Spin–orbit coupling is added to the collinear state by second variation. In r²SCAN the spin moments within atomic spheres are Nb −0.12, Ni1 0.32, Ni2 0.46 μB.", "The easy axis is c. Spins at right angles to it, along a, cost 0.0113 meV per magnetic atom more, so K = 0.144 MJ/m³, to within about 0.040 from the k-points and how they are summed.", "In meV per magnetic atom, the energy along a less that along c is made of +0.0106 from spin–orbit coupling in second variation with smearing, +0.0004 from removing the smearing and +0.0003 from the dipolar fields between the atoms (without a sample's shape). Half the change in each element's spin–orbit energy is Nb +0.0004, Ni +0.0117. That splits what two elements cause together equally between them, and would add up to the first part if second order were exact.", "Orbital moments are means over a site's atoms, projected on orthogonalised (Löwdin) atomic orbitals, in second variation, and positive where parallel to the atom's spin.", "The dipolar part is summed over the spin density of the run without spin–orbit coupling. It leaves out each atom's field on itself, taking an atom to be all the points that lie nearest to it.", "In its projected form, r²SCAN sees the spin density only along the direction that is being tested, so a tilt of the spins away from that direction has no exchange field. Symmetry lets the spins cant when they lie along some of these directions. The projected form leaves out the energy of that canting, which can exceed the whole anisotropy, and reverse its sign.", "The finest k-mesh has 10,125 points. The directions' energies are summed on it by tetrahedra, which have no smearing but converge more slowly with the k-mesh. The density, the spin and orbital moments and the elements' shares have a Gaussian smearing of 0.1 eV. The PAW data and the cutoff, of 528 eV, are the defaults of the DFT code.", "The remaining notes are on the crystal's structure and ground state.", "DFT often gives a metal weak moments that the real one lacks, so this one's may not be real."]}, "run_times": {"this_property": ["r²SCAN single point (9 atoms, 375 k-points, spin-polarised): 14 s on 4 vCPUs (Intel Xeon).", "NumPy and SciPy, dipolar sum over the spin density: 3 s on 4 vCPUs (Intel Xeon).", "r²SCAN single point with force-theorem magnetic anisotropy, continued from the converged state, 2 runs (9 atoms, 375 k-points, spin-polarised): 3.0 min (3,000-point k-mesh for the non-self-consistent bands) and 5.6 min (10,125-point k-mesh for the non-self-consistent bands) on 4 vCPUs (Intel Xeon).", "Together these used 36 vCPU-minutes."]}}